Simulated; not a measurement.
{"formula": "Li2O2", "space_group": "P4_2/mnm", "property": "elastic stiffness", "method": {"name": "r²SCAN, from the stresses under strains of about 1% with the atoms relaxed, at 0 K", "program": "dft", "known_error": "In our tests of r²SCAN on semiconductors and insulators without moments, the bulk modulus was typically 6% from the measured one (167 crystals), and the shear modulus 4%, mostly too high (57)."}, "notes": ["The constants are the independent ones, in Voigt's notation, with x along a and y in the plane of a and b.", "The remaining notes are on the crystal's structure and ground state.", "The gap in r²SCAN is typically 20 to 30% too narrow, by our tests."], "caution": "Some of these results are doubtful; see the notes after them.", "values": {"bulk_modulus_GPa": null, "shear_modulus_GPa": null, "young_modulus_GPa": null, "poisson_ratio": null, "elastically_stable": false, "elastic_constants_GPa": {"C11": 49.6, "C12": 53.1, "C13": 56.2, "C33": 146, "C44": 37.7, "C66": 61.4}, "density_g_per_cm3": 1.98}, "measured": ["Measured on Li2O2 (hexagonal, P63/mmc): density 2.31 g/cm³ (298 K).", "Measured on Li2O2 (P63/mmc): density 2.26 g/cm³."], "structure": {"cell": {"a": 4.729, "c": 3.437}, "sites": [["Li", "4f", 0.2365, 0.2365, 0], ["O", "4g", 0.3871, 0.6129, 0]], "relaxed_in": "r²SCAN", "starting_structure": "a calculated one from the Alexandria database"}, "ground_state": {"method": "r²SCAN", "program": "dft", "energy_above_hull_meV_per_atom": 46, "magnetic_order": "none"}, "notes_on_the_results": {"notes": ["The crystal is mechanically unstable, and has no moduli: a strain in the proportions ε₁ = 1, ε₂ = −1 lowers its energy. That strain's stiffness is so near zero that a small error could reverse this.", "The remaining notes are on the crystal's structure and ground state.", "The crystal lies 46 meV per atom above another structure of this formula, one from the Materials Project in space group P6_3/mmc."]}, "run_times": {"this_property": ["r²SCAN relaxation in a fixed cell for the elastic constants, 5 runs (8 atoms, 216 k-points): from 6 s (1 step) to 14 s (5 steps) on 4 vCPUs (AMD EPYC), summing to 54 s."]}}